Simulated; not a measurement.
{"formula": "Sc6Rh2In", "space_group": "Immm", "property": "Bader charges", "method": {"name": "r²SCAN, with Bader's analysis of the density", "program": "our DFT code", "known_error": "In our tests on over 100 crystals, our DFT code's and VASP's mean charges of an element differed by 0.01 e in the median, and by about 0.3 e at most, in perchlorates, where our DFT code's match a calculation with all the electrons."}, "notes": ["Sites are numbered by element in the order of the structure's list, and are given only where an element's atoms differ by 0.05 e or more.", "A Bader charge is not an oxidation state: in a salt it's usually smaller, and in an alloy it also counts how the atoms share the space.", "Our own script averages the atoms' charges, and gives any maximum of the density on a bond between two like atoms of a non-metal or metalloid to those atoms.", "Electrons between the atoms, as in an electride, count as an atom's unless the density has a maximum there."], "caution": "The crystal's structure or ground state is in some doubt; see the notes after the results.", "values": {"mean_charges_e": {"Sc": 1.22, "Rh": -2.52, "In": -2.29}, "charges_of_unlike_sites_e": {"Sc1": 1.05, "Sc2": 1.27, "Sc3": 1.35, "Rh1": -2.43, "Rh2": -2.61, "In1": -2.71, "In2": -1.87}, "mean_basin_volumes_Å3": {"Sc": 15.0, "Rh": 31.0, "In": 40.0}}, "structure": {"cell": {"a": 8.823, "b": 8.97, "c": 9.694}, "sites": [["Sc", "8l", 0, 0.2928, 0.2381], ["Sc", "8m", 0.1983, 0, 0.1725], ["Sc", "8n", 0.289, 0.3139, 0], ["Rh", "4g", 0, 0.1631, 0], ["Rh", "4i", 0, 0, 0.3638], ["In", "2b", 0, 0.5, 0.5], ["In", "2d", 0.5, 0, 0.5]], "relaxed_in": "r²SCAN", "starting_structure": "a calculated one from the Alexandria database"}, "ground_state": {"method": "r²SCAN", "program": "our DFT code", "energy_above_hull_meV_per_atom": 29, "magnetic_order": "ferromagnetic", "kind_of_order_is_decided_in_this_method": false}, "notes_on_the_results": {"notes": ["The remaining notes are on the crystal's structure and ground state.", "DFT often gives a metal weak moments that the real one lacks, so this one's may not be real."]}, "run_times": {"this_property": ["Our DFT code, r²SCAN single point with Bader charges (18 atoms, 256 k-points, spin-polarised): 1.7 min on 16 vCPUs (AMD EPYC)."]}}